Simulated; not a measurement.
{"series": "Core levels of the products of the adsorption of compounds of Al on Si₀.₅Ge₀.₅(100)-(2×1), with one H on each dimer atom", "what_changes": "the ligands", "about": "These values are gathered from the members' own records, and the series may have further members that aren't given here. A pair of members is compared in the methods that have both. The methods disagree on it if two put it in opposite orders, each by more than any stated margin, and it's otherwise too close to tell if one is within that margin. Signs are counted likewise. A percentage is null where the mean size is within the margin. Agreement between methods doesn't show that they're right.", "quantities": [{"quantity": "Al 2p3/2 binding energy from the clean face's vacuum level, in eV", "methods_and_checks": ["Plane-wave PAW DFT in VASP 6.6.1, as the difference of total energies with and without a core hole, corrected on a surface for the hole's periodic images. Each functional takes the same structure, which r²SCAN+rVV10 in our DFT code relaxed, mostly from a learned potential's proposal. Each element's binding energies are tied to one measured line, so the functionals' agreement on their size shows little, and it's their changes between members that test them. The runs have a frozen core, and on our test molecules r²SCAN's 2p shifts of Al, Si, P and S were on average 6 to 7% larger than all-electron PySCF's, by up to 0.6 eV, and some metals' were off by as large a share or more. A small shift whose initial- and final-state parts nearly cancel can be off by a larger one. A member with unlike atoms of an element gives the sort that its note names. Unless the quantity names an element, that atom can be of another element from one member to the next, as the one that binds comes first. Outside metals each face has its own zero, its vacuum level, so a change of binding energy between faces includes that of their potentials, and spectra wouldn't show it as it stands. Members can differ in their site and coverage, and their own records have the known errors."], "members": [{"member": "AlMe3", "note": "2p3/2 of Al in C2H6Al, bonded to 2 C, and to Ge of the surface; its sort is unchecked against measurements", "r²SCAN": 77.65, "HSE06": 77.6, "PBEsol": 77.57}, {"member": "AlMe2(OiPr)", "note": "2p3/2 of Al in C5H13AlO, bonded to O and 2 C, and to Ge of the surface; its sort is unchecked against measurements", "r²SCAN": 77.53, "HSE06": 77.44, "PBEsol": 77.45}, {"member": "AlEt3", "note": "2p3/2 of Al in C4H10Al, bonded to 2 C, and to Ge of the surface; its sort is unchecked against measurements", "r²SCAN": 77.92, "HSE06": 77.89, "PBEsol": 77.84}, {"member": "Al(NMe2)3", "note": "2p3/2 of Al in C6H18AlN3, bonded to 3 N, and to Ge of the surface; its sort is unchecked against measurements", "r²SCAN": 77.67, "HSE06": 77.59, "PBEsol": 77.55}], "agreement": {"margin": 0.1, "all methods": {"on_each_member's_sign": {"agree": 4, "disagree": 0}, "on_each_pair's_order": {"agree": 4, "disagree": 0, "too_close_to_tell": 2}}, "HSE06 against r²SCAN": {"on_each_member's_sign": {"agree": 4, "disagree": 0}, "on_each_pair's_order": {"agree": 5, "disagree": 0, "too_close_to_tell": 1}, "mean_difference": -0.0625, "mean_absolute_difference_as_percent_of_the_mean_size": 0.1, "mean_absolute_difference_in_changes_between_members_as_percent_of_their_mean_size": 17.6}, "PBEsol against r²SCAN": {"on_each_member's_sign": {"agree": 4, "disagree": 0}, "on_each_pair's_order": {"agree": 4, "disagree": 0, "too_close_to_tell": 2}, "mean_difference": -0.09, "mean_absolute_difference_as_percent_of_the_mean_size": 0.1, "mean_absolute_difference_in_changes_between_members_as_percent_of_their_mean_size": 10.1}}}, {"quantity": "shift of the named atom's line from the free molecule's, in eV", "methods_and_checks": ["Plane-wave PAW DFT in VASP 6.6.1, as the difference of total energies with and without a core hole, corrected on a surface for the hole's periodic images. Each functional takes the same structure, which r²SCAN+rVV10 in our DFT code relaxed, mostly from a learned potential's proposal. Each element's binding energies are tied to one measured line, so the functionals' agreement on their size shows little, and it's their changes between members that test them. The runs have a frozen core, and on our test molecules r²SCAN's 2p shifts of Al, Si, P and S were on average 6 to 7% larger than all-electron PySCF's, by up to 0.6 eV, and some metals' were off by as large a share or more. A small shift whose initial- and final-state parts nearly cancel can be off by a larger one. A member with unlike atoms of an element gives the sort that its note names. Unless the quantity names an element, that atom can be of another element from one member to the next, as the one that binds comes first. Outside metals each face has its own zero, its vacuum level, so a change of binding energy between faces includes that of their potentials, and spectra wouldn't show it as it stands. Members can differ in their site and coverage, and their own records have the known errors."], "members": [{"member": "AlMe3", "note": "2p3/2 of Al in C2H6Al, bonded to 2 C, and to Ge of the surface; counted from free AlMe3's Al bonded to 3 C; its sort is unchecked against measurements", "r²SCAN": -1.69, "HSE06": -1.7, "PBEsol": -1.74}, {"member": "AlMe2(OiPr)", "note": "2p3/2 of Al in C5H13AlO, bonded to O and 2 C, and to Ge of the surface; counted from free AlMe2(OiPr)'s Al bonded to O and 2 C; its sort is unchecked against measurements", "r²SCAN": -1.91, "HSE06": -1.99, "PBEsol": -1.93}, {"member": "AlEt3", "note": "2p3/2 of Al in C4H10Al, bonded to 2 C, and to Ge of the surface; counted from free AlEt3's Al bonded to 3 C; its sort is unchecked against measurements", "r²SCAN": -0.99, "HSE06": -0.98, "PBEsol": -1.03}, {"member": "Al(NMe2)3", "note": "2p3/2 of Al in C6H18AlN3, bonded to 3 N, and to Ge of the surface; counted from free Al(NMe2)3's Al bonded to 3 N; its sort is unchecked against measurements", "r²SCAN": -1.0, "HSE06": -1.09, "PBEsol": -1.01}], "agreement": {"margin": 0.1, "all methods": {"on_each_member's_sign": {"agree": 4, "disagree": 0}, "on_each_pair's_order": {"agree": 5, "disagree": 0, "too_close_to_tell": 1}}, "HSE06 against r²SCAN": {"on_each_member's_sign": {"agree": 4, "disagree": 0}, "on_each_pair's_order": {"agree": 5, "disagree": 0, "too_close_to_tell": 1}, "mean_difference": -0.0425, "mean_absolute_difference_as_percent_of_the_mean_size": 3.4, "mean_absolute_difference_in_changes_between_members_as_percent_of_their_mean_size": 10.7}, "PBEsol against r²SCAN": {"on_each_member's_sign": {"agree": 4, "disagree": 0}, "on_each_pair's_order": {"agree": 5, "disagree": 0, "too_close_to_tell": 1}, "mean_difference": -0.03, "mean_absolute_difference_as_percent_of_the_mean_size": 2.1, "mean_absolute_difference_in_changes_between_members_as_percent_of_their_mean_size": 4.1}}}, {"quantity": "C 1s binding energy from the clean face's vacuum level, in eV", "methods_and_checks": ["Plane-wave PAW DFT in VASP 6.6.1, as the difference of total energies with and without a core hole, corrected on a surface for the hole's periodic images. Each functional takes the same structure, which r²SCAN+rVV10 in our DFT code relaxed, mostly from a learned potential's proposal. Each element's binding energies are tied to one measured line, so the functionals' agreement on their size shows little, and it's their changes between members that test them. The runs have a frozen core, and on our test molecules r²SCAN's 2p shifts of Al, Si, P and S were on average 6 to 7% larger than all-electron PySCF's, by up to 0.6 eV, and some metals' were off by as large a share or more. A small shift whose initial- and final-state parts nearly cancel can be off by a larger one. A member with unlike atoms of an element gives the sort that its note names. Unless the quantity names an element, that atom can be of another element from one member to the next, as the one that binds comes first. Outside metals each face has its own zero, its vacuum level, so a change of binding energy between faces includes that of their potentials, and spectra wouldn't show it as it stands. Members can differ in their site and coverage, and their own records have the known errors."], "members": [{"member": "AlMe3", "note": "1s of C in CH3, bonded to 3 H, and to Si of the surface; its sort is unchecked against measurements", "r²SCAN": 288.84, "HSE06": 288.84, "PBEsol": 288.82}, {"member": "AlMe2(OiPr)", "note": "1s of C in C5H13AlO, bonded to H, O and 2 C; its own record has a doubt; its sort is unchecked against measurements. Its energy was slow to settle, probably as electrons drifted into a level that the hole pulls down, so every functional's value may include some or all of that transfer.", "HSE06": 291.91, "PBEsol": 291.75}, {"member": "AlEt3", "note": "1s of C in C2H5, bonded to 2 H and C, and to Si of the surface; its sort is unchecked against measurements", "r²SCAN": 289.48, "HSE06": 289.51, "PBEsol": 289.47}, {"member": "Al(NMe2)3", "note": "1s of C in C6H18AlN3, bonded to 3 H and N; the mean of 4 at 289.75 and 2 at 290.62 in r²SCAN; its sort is unchecked against measurements", "r²SCAN": 290.04, "HSE06": 290.02, "PBEsol": 289.99}]}, {"quantity": "shift from the substrate's own line, of a surface atom that the species has changed, in eV", "methods_and_checks": ["Plane-wave PAW DFT in VASP 6.6.1, as the difference of total energies with and without a core hole, corrected on a surface for the hole's periodic images. Each functional takes the same structure, which r²SCAN+rVV10 in our DFT code relaxed, mostly from a learned potential's proposal. Each element's binding energies are tied to one measured line, so the functionals' agreement on their size shows little, and it's their changes between members that test them. The runs have a frozen core, and on our test molecules r²SCAN's 2p shifts of Al, Si, P and S were on average 6 to 7% larger than all-electron PySCF's, by up to 0.6 eV, and some metals' were off by as large a share or more. A small shift whose initial- and final-state parts nearly cancel can be off by a larger one. A member with unlike atoms of an element gives the sort that its note names. Unless the quantity names an element, that atom can be of another element from one member to the next, as the one that binds comes first. Outside metals each face has its own zero, its vacuum level, so a change of binding energy between faces includes that of their potentials, and spectra wouldn't show it as it stands. Members can differ in their site and coverage, and their own records have the known errors."], "members": [{"member": "AlMe3", "note": "2p3/2 of surface Si bonded to H, Si and Ge, and to C of the species; its sort is unchecked against measurements", "r²SCAN": 0.71, "HSE06": 0.71, "PBEsol": 0.59}, {"member": "AlMe2(OiPr)", "note": "2p3/2 of surface Si bonded to H, Si and Ge, and to O of the species; its sort is unchecked against measurements", "r²SCAN": 1.34, "HSE06": 1.36, "PBEsol": 1.17}, {"member": "AlEt3", "note": "2p3/2 of surface Si bonded to H, Si and Ge, and to C of the species; its sort is unchecked against measurements", "r²SCAN": 0.5, "HSE06": 0.5, "PBEsol": 0.4}, {"member": "Al(NMe2)3", "note": "2p3/2 of surface Si bonded to H, Si and Ge, and to N of the species; its sort is unchecked against measurements", "r²SCAN": 1.06, "HSE06": 1.1, "PBEsol": 0.9}], "agreement": {"margin": 0.1, "all methods": {"on_each_member's_sign": {"agree": 4, "disagree": 0}, "on_each_pair's_order": {"agree": 6, "disagree": 0}}, "HSE06 against r²SCAN": {"on_each_member's_sign": {"agree": 4, "disagree": 0}, "on_each_pair's_order": {"agree": 6, "disagree": 0}, "mean_difference": 0.015, "mean_absolute_difference_as_percent_of_the_mean_size": 1.7, "mean_absolute_difference_in_changes_between_members_as_percent_of_their_mean_size": 4.9}, "PBEsol against r²SCAN": {"on_each_member's_sign": {"agree": 4, "disagree": 0}, "on_each_pair's_order": {"agree": 6, "disagree": 0}, "mean_difference": -0.138, "mean_absolute_difference_as_percent_of_the_mean_size": 15.2, "mean_absolute_difference_in_changes_between_members_as_percent_of_their_mean_size": 8.7}}}]}